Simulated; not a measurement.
{"formula": "MgCdSe2", "space_group": "R3m", "property": "point defect", "of": {"defect": "Co on Mg's site"}, "method": {"name": "HSE06 supercell at one k-point, with the atoms held where r²SCAN+rVV10 left them after a search in PBEsol, and corrected for its size", "program": "VASP 6.6.1, with our DFT code for the band gap and the permittivities, and pydefect 0.10.1 for the correction", "known_error": "Twelve levels of V to Ni in five semiconductors, none an oxide or halide, lay 0.2 eV too near the valence band on average and up to 0.75."}, "notes": ["Charges from +3 to −1 were calculated, in a supercell of 48 atoms whose images lie 11.3 Å apart. There, at one mean-value k-point, away from Γ, VASP relaxed 25 defect structures with PBEsol, and then, with r²SCAN+rVV10, the best at each charge that the defect held. A relaxation stops, often at its first step in the second functional, once it is predicted to gain under 4 meV more in the first or 8 meV in the second, and that gain is counted. One that runs out of steps may have up to 50 meV left. The size correction (after Kumagai and Oba) uses a static permittivity of 7.9 to 8.1 by axis.", "Where Co has a partly filled d or f shell, its levels are less sure, since its structures and spins come from semilocal functionals, and a hybrid too can misplace such a shell.", "Only the nearest neighbours are listed, so longer bonds may be left out.", "The remaining notes are on the crystal's structure and ground state.", "The gap in r²SCAN+rVV10 is typically 20 to 30% too narrow, by our tests."], "caution": "Some of these results are doubtful; see the notes after them.", "structure": {"cell": {"a": 4.256, "c": 20.802}, "sites": [["Mg", "3a", 0, 0, 0], ["Cd", "3a", 0, 0, 0.4979], ["Se", "3a", 0, 0, 0.3709], ["Se", "3a", 0, 0, 0.8768]], "relaxed_in": "r²SCAN+rVV10", "starting_structure": "a calculated one from the Alexandria database"}, "values": {"host_band_gap_eV": 2.31, "stable_charges": [0], "transition_levels": []}, "ground_state": {"method": "r²SCAN+rVV10", "program": "our DFT code", "energy_above_hull_meV_per_atom": 15, "magnetic_order": "none"}, "notes_on_the_results": {"notes": ["VASP then ran HSE06 on three of the defect's structures and on the perfect cell, with the atoms held. Those are the states that were stable in r²SCAN or might become so, with any other spin that lay lowest in PBEsol but that neither of the two could hold, and the hybrid hasn't tested any other charge. The valence-band top is the perfect cell's highest level, moved by r²SCAN's step from its k-point to the true top, and the gap of 2.3 eV is HSE06's by our DFT code.", "The defect is neutral at every Fermi level, with no level found in the gap. No positive state was found to be stable in the gap (though the crossing (+1/0) lies only 0.47 eV inside the valence band). No negative state was found to be stable in the gap (though the crossing (0/−1) lies only 0.40 eV inside the conduction band).", "Counting from the valence-band top, the study from r²SCAN+rVV10's energies, in the same gap, has (+1/0) at 0.04 eV.", "At a charge of 0, with three unpaired electrons and 94% of the atoms' spin on one Co, it has 4 Se at 2.42 to 2.46 Å, where Mg had 4 Se at 2.57 Å.", "Another form of this crystal is 1 meV per atom lower, so this one may be unstable to a distortion that this supercell can't hold."]}, "run_times": {"this_property": ["Our DFT code, r²SCAN single point, 2 runs (4 atoms): 6 s (108 k-points) and 9 s (392 k-points) on 4 vCPUs (AMD EPYC).", "Our DFT code, r²SCAN single point with band energies, 3 runs (4 atoms): from 6 s (108 k-points, bands at 3 k-points) to 9 s (108 k-points, bands at 68 k-points) on 4 vCPUs, summing to 21 s.", "Our DFT code, HSE06 single point (4 atoms, 108 k-points): 11 s on 16 vCPUs (Intel Xeon).", "Our DFT code, r²SCAN DFPT Γ-point phonons, permittivity and Born charges with their ground state (4 atoms, 196 k-points, further k-points of its own for the field's response): 69 s on 4 vCPUs (Intel Xeon).", "pydefect, finite-size charge corrections, 31 runs: 1 to 3 s each on 4 vCPUs, summing to 69 s.", "Its runs, timed or not, include those on the perfect crystal, and the semilocal search for the defect's structures."]}}